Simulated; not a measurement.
{"formula": "Sc3GaN", "space_group": "Pm-3m", "property": "dilute substitutional solute", "of": {"solute": "Cu"}, "method": {"name": "r²SCAN supercell, relaxed in a fixed cell and corrected for its strain", "program": "dft", "known_error": "In pure non-magnetic metals, plain r²SCAN missed 22 measured heats of solution by 0.13 eV on average and up to 0.5, 32 changes of volume by 0.6 Å³ and up to 3.8, with transition metals' the worst, and 18 bindings with a vacancy by 0.07 eV and up to 0.2, and all three heats at saturation were 0.3 to 0.7 eV too high; no compound was checked."}, "notes": ["One atom of Cu took the place of one of Ga or Sc or N in a supercell of 50 atoms that repeats every 9.8 Å, and the atoms were relaxed in the fixed cell. Each of three unlike sites was calculated.", "Only the kinds of vacancy beside the solute were calculated, and the host's commonest may be another."], "structure": {"cell": {"a": 4.369}, "sites": [["Sc", "3c", 0, 0.5, 0.5], ["Ga", "1a", 0, 0, 0], ["N", "1b", 0.5, 0.5, 0.5]], "relaxed_in": "r²SCAN", "starting_structure": "a calculated one, made by putting other elements into a structure from the Materials Project or the Crystallography Open Database and relaxing it with the learned potential PET-OMat"}, "values": {"replaces": "Ga", "heat_of_solution_from_its_element_eV": -0.65, "chemical_potential_of_the_replaced_atom_for_that_heat_from_its_element_eV": -2.04, "heat_of_solution_at_saturation_eV": -0.05, "change_of_volume_Å3_per_solute_atom": -0.5, "strongest_binding_with_a_neighbouring_vacancy_that_is_not_rare_at_that_chemical_potential_eV": -0.26, "that_vacancy_is_of": "Sc"}, "ground_state": {"method": "r²SCAN", "program": "dft", "energy_above_hull_meV_per_atom": 0, "magnetic_order": "none"}, "notes_on_the_results": {"notes": ["Its heat of solution on Ga is −0.65 eV, counted from fcc Cu (space group Fm-3m), so dissolving it gives off heat. That is for the growth of the host that favours the solute most, with a chemical potential, counted from the element at 0 K, of −2.04 eV for Ga, in equilibrium with elemental Sc and solid Sc₆N₅ from Alexandria. The heat would be 1.49 eV on Sc and 3.06 eV on N, in the growth that favours each. So those differences needn't be site preferences. The Cu prefers the site of Ga to that of Sc by 2.86 eV where the host is grown poorest in Ga, the site of Ga to that of Sc by 0.76 eV where it is poorest in Sc, and the site of Ga to that of Sc by 2.46 eV where it is poorest in N. At saturation the heat on Ga is −0.05 eV, with chemical potentials, counted from the elements at 0 K, of −0.46 eV for Cu and −1.90 eV for Ga, in equilibrium with solid Sc₆N₅ from Alexandria, solid ScCu from the Materials Project and solid Sc₂Cu (structure by analogy). That heat depends on how stable solid Sc₆N₅ and solid Sc₂Cu really are, for which only a predicted structure was used. With little or no cost even then, it may dissolve far beyond the dilute limit, or form a compound that isn't listed.", "With the Cu on Ga, relaxing moves the nearest atoms: 12 Sc by 0.03 Å inwards. The Cu stays on the site, and as nearest neighbours has 12 Sc at 3.06 Å. By the cell's stress and the host's bulk modulus, each atom of Cu would shrink the crystal by 0.5 Å³, or 3% of a mean atom's volume. The Cu has next to no moment.", "On Sc the Cu would change the volume by −4.6 Å³, ends 0.76 Å off the site, and has 2 N at 2.28 to 2.33 Å, 2 Ga at 2.64 Å and 2 Sc at 2.64 Å. On N it would change the volume by +26.2 Å³, and has 6 Sc at 2.33 Å.", "Its binding energy with a vacancy of Sc at 3.09 Å is −0.26 eV, so they repel. There the Cu, which is on Ga, moves 0.15 Å away from the empty site. With other neighbours it is −0.01 eV for Ga at 4.37 Å. Each is counted from the solute and the vacancy in cells of their own, with every cell corrected for its strain. A lone vacancy takes 1.99 eV on Sc and 2.54 eV on Ga, in the growth for which the heat of solution is given. A kind that takes over 0.3 eV more than the cheapest is rare, and its binding doesn't count.", "No site between the atoms was calculated. Each cell was relaxed again after the Cu, or a lone vacancy's neighbour, had been pushed 0.3 Å off its place, so that no symmetry could hold it. That lowered the cell's energy by 0.07 eV for the lone Cu on Sc, and the results above are for that form. A lower form may still have been missed. Zero-point motion and the entropy of vibrations are left out."]}, "run_times": {"this_property": ["Choice of a supercell: 3 s on 16 vCPUs (AMD EPYC).", "r²SCAN single point, 3 runs (5 atoms, 1,800 k-points): 73 to 77 s each on 4 vCPUs (Intel Xeon), summing to 3.8 min.", "r²SCAN single point, 18 runs: from 65 s (50 atoms, 3×3×3 k-mesh, spin-polarised) to 12 min (49 atoms, 180 k-points, spin-polarised) on 16 vCPUs, summing to 68 min.", "r²SCAN relaxation in a fixed cell, 24 runs (3×3×3 k-mesh): from 35 s (50 atoms, 4 steps) to 5.0 min (49 atoms, spin-polarised, 4 steps) on 16 vCPUs, summing to 40 min.", "Together these used 29 vCPU-hours.", "Its runs, timed or not, include those on the perfect crystal, but not any shared ones behind its elements' energies and its competing phases."]}}